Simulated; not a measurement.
{"series": "Monolayers of α-In₂Se₃'s type, with Te–Al–Se–X–Te from the bottom", "what_changes": "the element X", "about": "These values are gathered from the members' own records, and the series may have further members that aren't given here. A pair of members is compared in the methods that have both. The methods disagree on it if two put it in opposite orders, each by more than any stated margin, and it's otherwise too close to tell if one is within that margin. Signs are counted likewise. A percentage is null where the mean size is within the margin. Agreement between methods doesn't show that they're right.", "quantities": [{"quantity": "the size of the polarisation, in pC/m", "methods_and_checks": ["Plane-wave PAW DFT in VASP, for free-standing layers with static nuclei, each in its method's own structure. Any values in HSE06 or the RPA are instead single points on the r²SCAN+rVV10 structures. Each layer's type of structure is assumed, and it may never have been made in that form. The cell is hexagonal, with 5 atoms. In the polar form the planes are stacked as AbBcA from the bottom, so that the lower metal is fourfold and the upper one sixfold, and reversal swaps those. The polar shift is the middle anion's height over the metals' mean. A metal counts as sixfold if its second distance to that anion is under 1.38 times its first, unless both metals' are over 1.3 times and they have slid over 0.3 of the lattice constant from the stacking AbCaB. The barrier is the top of the path over the polar form, with that form's lattice held. Polarisations, energies and gaps weren't checked against measurements. r²SCAN+rVV10's polar displacements are 21% off those measured in bulk crystals."], "members": [{"member": "AlInSeTe₂ (Te–Al–Se–In–Te from the bottom)", "note": "Its two polarities differ, and r²SCAN+rVV10's barrier back is 48 meV. In PBEsol and LDA its energies are single points with 18×18 k-points, which is finer than in most cases. Its own record lists a doubt.", "r²SCAN+rVV10": 10.14, "r²SCAN": 9.8, "PBEsol": 9.37, "LDA": 9.59, "HSE06": 10.14}, {"member": "Al₂SeTe₂ (Te–Al–Se–Al–Te from the bottom)", "note": "Its own record lists a doubt.", "r²SCAN+rVV10": 13.49, "r²SCAN": 13.28, "PBEsol": 12.62, "LDA": 12.81, "HSE06": 13.52}], "agreement": {"margin": 0.1, "all methods": {"on_each_member's_sign": {"agree": 2, "disagree": 0}, "on_each_pair's_order": {"agree": 1, "disagree": 0}}, "r²SCAN against r²SCAN+rVV10": {"on_each_member's_sign": {"agree": 2, "disagree": 0}, "on_each_pair's_order": {"agree": 1, "disagree": 0}, "mean_difference": -0.275, "mean_absolute_difference_as_percent_of_the_mean_size": 2.3, "mean_absolute_difference_in_changes_between_members_as_percent_of_their_mean_size": 3.9}, "PBEsol against r²SCAN+rVV10": {"on_each_member's_sign": {"agree": 2, "disagree": 0}, "on_each_pair's_order": {"agree": 1, "disagree": 0}, "mean_difference": -0.82, "mean_absolute_difference_as_percent_of_the_mean_size": 6.9, "mean_absolute_difference_in_changes_between_members_as_percent_of_their_mean_size": 3.0}, "LDA against r²SCAN+rVV10": {"on_each_member's_sign": {"agree": 2, "disagree": 0}, "on_each_pair's_order": {"agree": 1, "disagree": 0}, "mean_difference": -0.615, "mean_absolute_difference_as_percent_of_the_mean_size": 5.2, "mean_absolute_difference_in_changes_between_members_as_percent_of_their_mean_size": 3.9}, "HSE06 against r²SCAN+rVV10": {"on_each_member's_sign": {"agree": 2, "disagree": 0}, "on_each_pair's_order": {"agree": 1, "disagree": 0}, "mean_difference": 0.015, "mean_absolute_difference_as_percent_of_the_mean_size": 0.1, "mean_absolute_difference_in_changes_between_members_as_percent_of_their_mean_size": 0.9}}}, {"quantity": "the barrier to uniform reversal with the lattice held, in meV per cell", "methods_and_checks": ["Plane-wave PAW DFT in VASP, for free-standing layers with static nuclei, each in its method's own structure. Any values in HSE06 or the RPA are instead single points on the r²SCAN+rVV10 structures. Each layer's type of structure is assumed, and it may never have been made in that form. The cell is hexagonal, with 5 atoms. In the polar form the planes are stacked as AbBcA from the bottom, so that the lower metal is fourfold and the upper one sixfold, and reversal swaps those. The polar shift is the middle anion's height over the metals' mean. A metal counts as sixfold if its second distance to that anion is under 1.38 times its first, unless both metals' are over 1.3 times and they have slid over 0.3 of the lattice constant from the stacking AbCaB. The barrier is the top of the path over the polar form, with that form's lattice held. Polarisations, energies and gaps weren't checked against measurements. r²SCAN+rVV10's polar displacements are 21% off those measured in bulk crystals."], "members": [{"member": "AlInSeTe₂ (Te–Al–Se–In–Te from the bottom)", "note": "Its two polarities differ, and r²SCAN+rVV10's barrier back is 48 meV. In PBEsol and LDA its energies are single points with 18×18 k-points, which is finer than in most cases. Its own record lists a doubt.", "r²SCAN+rVV10": 346.12, "r²SCAN": 340.56, "PBEsol": 222.43, "LDA": 231.07, "HSE06": 264.58}, {"member": "Al₂SeTe₂ (Te–Al–Se–Al–Te from the bottom)", "note": "Its own record lists a doubt.", "r²SCAN+rVV10": 114.87, "r²SCAN": 86.97, "PBEsol": 169.51, "LDA": 164.23, "HSE06": 116.23}], "agreement": {"margin": 0.5, "all methods": {"on_each_member's_sign": {"agree": 2, "disagree": 0}, "on_each_pair's_order": {"agree": 1, "disagree": 0}}, "r²SCAN against r²SCAN+rVV10": {"on_each_member's_sign": {"agree": 2, "disagree": 0}, "on_each_pair's_order": {"agree": 1, "disagree": 0}, "mean_difference": -16.7, "mean_absolute_difference_as_percent_of_the_mean_size": 7.3, "mean_absolute_difference_in_changes_between_members_as_percent_of_their_mean_size": 9.7}, "PBEsol against r²SCAN+rVV10": {"on_each_member's_sign": {"agree": 2, "disagree": 0}, "on_each_pair's_order": {"agree": 1, "disagree": 0}, "mean_difference": -34.5, "mean_absolute_difference_as_percent_of_the_mean_size": 38.7, "mean_absolute_difference_in_changes_between_members_as_percent_of_their_mean_size": 77.1}, "LDA against r²SCAN+rVV10": {"on_each_member's_sign": {"agree": 2, "disagree": 0}, "on_each_pair's_order": {"agree": 1, "disagree": 0}, "mean_difference": -32.8, "mean_absolute_difference_as_percent_of_the_mean_size": 35.7, "mean_absolute_difference_in_changes_between_members_as_percent_of_their_mean_size": 71.1}, "HSE06 against r²SCAN+rVV10": {"on_each_member's_sign": {"agree": 2, "disagree": 0}, "on_each_pair's_order": {"agree": 1, "disagree": 0}, "mean_difference": -40.1, "mean_absolute_difference_as_percent_of_the_mean_size": 18.0, "mean_absolute_difference_in_changes_between_members_as_percent_of_their_mean_size": 35.8}}}, {"quantity": "the energy with sixfold metals and the middle anion centred (AbCaB) over the polar form's, on that form's lattice, in meV per cell", "methods_and_checks": ["Plane-wave PAW DFT in VASP, for free-standing layers with static nuclei, each in its method's own structure. Any values in HSE06 or the RPA are instead single points on the r²SCAN+rVV10 structures. Each layer's type of structure is assumed, and it may never have been made in that form. The cell is hexagonal, with 5 atoms. In the polar form the planes are stacked as AbBcA from the bottom, so that the lower metal is fourfold and the upper one sixfold, and reversal swaps those. The polar shift is the middle anion's height over the metals' mean. A metal counts as sixfold if its second distance to that anion is under 1.38 times its first, unless both metals' are over 1.3 times and they have slid over 0.3 of the lattice constant from the stacking AbCaB. The barrier is the top of the path over the polar form, with that form's lattice held. Polarisations, energies and gaps weren't checked against measurements. r²SCAN+rVV10's polar displacements are 21% off those measured in bulk crystals."], "members": [{"member": "AlInSeTe₂ (Te–Al–Se–In–Te from the bottom)", "note": "Its two polarities differ, and r²SCAN+rVV10's barrier back is 48 meV. In PBEsol and LDA its energies are single points with 18×18 k-points, which is finer than in most cases. Its own record lists a doubt.", "r²SCAN+rVV10": 671.08, "r²SCAN": 741.69, "PBEsol": 460.28, "LDA": 435.09, "HSE06": 709.18}, {"member": "Al₂SeTe₂ (Te–Al–Se–Al–Te from the bottom)", "note": "Its own record lists a doubt.", "r²SCAN+rVV10": 610.79, "r²SCAN": 668.22, "PBEsol": 419.85, "LDA": 408.99, "HSE06": 640.51}], "agreement": {"margin": 0.5, "all methods": {"on_each_member's_sign": {"agree": 2, "disagree": 0}, "on_each_pair's_order": {"agree": 1, "disagree": 0}}, "r²SCAN against r²SCAN+rVV10": {"on_each_member's_sign": {"agree": 2, "disagree": 0}, "on_each_pair's_order": {"agree": 1, "disagree": 0}, "mean_difference": 64.0, "mean_absolute_difference_as_percent_of_the_mean_size": 10.0, "mean_absolute_difference_in_changes_between_members_as_percent_of_their_mean_size": 21.9}, "PBEsol against r²SCAN+rVV10": {"on_each_member's_sign": {"agree": 2, "disagree": 0}, "on_each_pair's_order": {"agree": 1, "disagree": 0}, "mean_difference": -201.0, "mean_absolute_difference_as_percent_of_the_mean_size": 31.3, "mean_absolute_difference_in_changes_between_members_as_percent_of_their_mean_size": 32.9}, "LDA against r²SCAN+rVV10": {"on_each_member's_sign": {"agree": 2, "disagree": 0}, "on_each_pair's_order": {"agree": 1, "disagree": 0}, "mean_difference": -219.0, "mean_absolute_difference_as_percent_of_the_mean_size": 34.2, "mean_absolute_difference_in_changes_between_members_as_percent_of_their_mean_size": 56.7}, "HSE06 against r²SCAN+rVV10": {"on_each_member's_sign": {"agree": 2, "disagree": 0}, "on_each_pair's_order": {"agree": 1, "disagree": 0}, "mean_difference": 33.9, "mean_absolute_difference_as_percent_of_the_mean_size": 5.3, "mean_absolute_difference_in_changes_between_members_as_percent_of_their_mean_size": 13.9}}}, {"quantity": "the polar shift, in Å", "methods_and_checks": ["Plane-wave PAW DFT in VASP, for free-standing layers with static nuclei, each in its method's own structure. Any values in HSE06 or the RPA are instead single points on the r²SCAN+rVV10 structures. Each layer's type of structure is assumed, and it may never have been made in that form. The cell is hexagonal, with 5 atoms. In the polar form the planes are stacked as AbBcA from the bottom, so that the lower metal is fourfold and the upper one sixfold, and reversal swaps those. The polar shift is the middle anion's height over the metals' mean. A metal counts as sixfold if its second distance to that anion is under 1.38 times its first, unless both metals' are over 1.3 times and they have slid over 0.3 of the lattice constant from the stacking AbCaB. The barrier is the top of the path over the polar form, with that form's lattice held. Polarisations, energies and gaps weren't checked against measurements. r²SCAN+rVV10's polar displacements are 21% off those measured in bulk crystals."], "members": [{"member": "AlInSeTe₂ (Te–Al–Se–In–Te from the bottom)", "note": "Its two polarities differ, and r²SCAN+rVV10's barrier back is 48 meV. In PBEsol and LDA its energies are single points with 18×18 k-points, which is finer than in most cases. Its own record lists a doubt.", "r²SCAN+rVV10": 0.321, "r²SCAN": 0.319, "PBEsol": 0.342, "LDA": 0.343}, {"member": "Al₂SeTe₂ (Te–Al–Se–Al–Te from the bottom)", "note": "Its own record lists a doubt.", "r²SCAN+rVV10": 0.394, "r²SCAN": 0.393, "PBEsol": 0.419, "LDA": 0.417}], "agreement": {"margin": 0.01, "all methods": {"on_each_member's_sign": {"agree": 2, "disagree": 0}, "on_each_pair's_order": {"agree": 1, "disagree": 0}}, "r²SCAN against r²SCAN+rVV10": {"on_each_member's_sign": {"agree": 2, "disagree": 0}, "on_each_pair's_order": {"agree": 1, "disagree": 0}, "mean_difference": -0.0015, "mean_absolute_difference_as_percent_of_the_mean_size": 0.4, "mean_absolute_difference_in_changes_between_members_as_percent_of_their_mean_size": 1.4}, "PBEsol against r²SCAN+rVV10": {"on_each_member's_sign": {"agree": 2, "disagree": 0}, "on_each_pair's_order": {"agree": 1, "disagree": 0}, "mean_difference": 0.023, "mean_absolute_difference_as_percent_of_the_mean_size": 6.4, "mean_absolute_difference_in_changes_between_members_as_percent_of_their_mean_size": 5.5}, "LDA against r²SCAN+rVV10": {"on_each_member's_sign": {"agree": 2, "disagree": 0}, "on_each_pair's_order": {"agree": 1, "disagree": 0}, "mean_difference": 0.0225, "mean_absolute_difference_as_percent_of_the_mean_size": 6.3, "mean_absolute_difference_in_changes_between_members_as_percent_of_their_mean_size": 1.4}}}, {"quantity": "the gap, in eV", "methods_and_checks": ["Plane-wave PAW DFT in VASP, for free-standing layers with static nuclei, each in its method's own structure. Any values in HSE06 or the RPA are instead single points on the r²SCAN+rVV10 structures. Each layer's type of structure is assumed, and it may never have been made in that form. The cell is hexagonal, with 5 atoms. In the polar form the planes are stacked as AbBcA from the bottom, so that the lower metal is fourfold and the upper one sixfold, and reversal swaps those. The polar shift is the middle anion's height over the metals' mean. A metal counts as sixfold if its second distance to that anion is under 1.38 times its first, unless both metals' are over 1.3 times and they have slid over 0.3 of the lattice constant from the stacking AbCaB. The barrier is the top of the path over the polar form, with that form's lattice held. Polarisations, energies and gaps weren't checked against measurements. r²SCAN+rVV10's polar displacements are 21% off those measured in bulk crystals."], "members": [{"member": "AlInSeTe₂ (Te–Al–Se–In–Te from the bottom)", "note": "Its two polarities differ, and r²SCAN+rVV10's barrier back is 48 meV. In PBEsol and LDA its energies are single points with 18×18 k-points, which is finer than in most cases. Its own record lists a doubt.", "r²SCAN+rVV10": 1.035, "r²SCAN": 1.101, "PBEsol": 0.73, "PBEsol with spin–orbit coupling": 0.444, "LDA": 0.664, "HSE06": 1.372}, {"member": "Al₂SeTe₂ (Te–Al–Se–Al–Te from the bottom)", "note": "Its own record lists a doubt.", "r²SCAN+rVV10": 1.43, "r²SCAN": 1.494, "PBEsol": 1.032, "PBEsol with spin–orbit coupling": 0.742, "LDA": 0.979, "HSE06": 1.743}], "agreement": {"margin": 0.02, "all methods": {"on_each_member's_sign": {"agree": 2, "disagree": 0}, "on_each_pair's_order": {"agree": 1, "disagree": 0}}, "r²SCAN against r²SCAN+rVV10": {"on_each_member's_sign": {"agree": 2, "disagree": 0}, "on_each_pair's_order": {"agree": 1, "disagree": 0}, "mean_difference": 0.065, "mean_absolute_difference_as_percent_of_the_mean_size": 5.3, "mean_absolute_difference_in_changes_between_members_as_percent_of_their_mean_size": 0.5}, "PBEsol against r²SCAN+rVV10": {"on_each_member's_sign": {"agree": 2, "disagree": 0}, "on_each_pair's_order": {"agree": 1, "disagree": 0}, "mean_difference": -0.351, "mean_absolute_difference_as_percent_of_the_mean_size": 28.5, "mean_absolute_difference_in_changes_between_members_as_percent_of_their_mean_size": 23.5}, "PBEsol with spin–orbit coupling against r²SCAN+rVV10": {"on_each_member's_sign": {"agree": 2, "disagree": 0}, "on_each_pair's_order": {"agree": 1, "disagree": 0}, "mean_difference": -0.639, "mean_absolute_difference_as_percent_of_the_mean_size": 51.9, "mean_absolute_difference_in_changes_between_members_as_percent_of_their_mean_size": 24.6}, "LDA against r²SCAN+rVV10": {"on_each_member's_sign": {"agree": 2, "disagree": 0}, "on_each_pair's_order": {"agree": 1, "disagree": 0}, "mean_difference": -0.411, "mean_absolute_difference_as_percent_of_the_mean_size": 33.3, "mean_absolute_difference_in_changes_between_members_as_percent_of_their_mean_size": 20.3}, "HSE06 against r²SCAN+rVV10": {"on_each_member's_sign": {"agree": 2, "disagree": 0}, "on_each_pair's_order": {"agree": 1, "disagree": 0}, "mean_difference": 0.325, "mean_absolute_difference_as_percent_of_the_mean_size": 26.4, "mean_absolute_difference_in_changes_between_members_as_percent_of_their_mean_size": 6.1}}}]}